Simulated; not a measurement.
{"what": "Modifying a surface, as before an etch: added HBr, on a rearranged form of bare monoclinic ZrO₂(001)", "coverage": "9 HBr molecules in the cell, which is 8.4 per nm², or 9/4 for each (1×1) cell of the unreconstructed face", "series": "The coverage changes, through 1, 3, 6, 9 and 12 in the cell.", "method": "Plane-wave PAW DFT in our DFT code, with a smooth cutoff centred on 570 eV, a Γ-centred 2×2 mesh, a dipole correction, and Gaussian smearing of 0.02 eV, extrapolated to zero. Slabs and gases were relaxed in r²SCAN+rVV10. RPBE, rev-vdW-DF2 and HSE06 are single points on the r²SCAN+rVV10 structures and lattice, and of those only rev-vdW-DF2 has dispersion. The cell keeps the untreated lattice, so a modified layer can be strained. Energies have no zero-point, thermal or spin–orbit terms, and none is a barrier. Each slab's energy had a search for lower electronic states, spin-polarised ones included (a lighter one in HSE06). Each gas is the lowest of a few shapes, in each functional's own lowest spin, which needn't be the measured ground state.", "starting_surface": "Zr₃₂O₆₄, over 107.3 Å². The slab was cut from the bulk crystal, with 4 trilayers, of which the lowest is held. Its back is bare and relaxed. All that, and any count in its name, describes the surface as it was first made. A further search with nothing added, on learned potentials and then in DFT, found a rearranged form, which is the start here. Its energy against the first, in eV a cell, is -0.31 in r²SCAN+rVV10, -0.10 in RPBE and -0.19 in rev-vdW-DF2. Back bonds broken: 2 Zr–O. New ones: 2 Zr–O. A real surface needn't have this form.", "search": "Basin hopping with short anneals, on the learned potentials PET-MAD-XS and PET-MAD-S (1.6), which have no spin, tried 11,370 structures, with the added atoms on the surface, in its bonds and beneath it. From the lowest, 200 more were tried on another learned potential. The lowest from a search that began on the surface as it was first made was a start and a candidate too. The lowest structures on like materials, at a neighbouring coverage (after a further search) and with other added elements were also tried here, first on a learned potential. The structure shown was missed by this coverage's own search, and found by a further search from a neighbouring coverage's lowest. The surface's own atoms could move, but none was added or lost. A structure didn't count if a molecule had come off (but for a hydride that hydrogen bonds hold), if two like added atoms had bonded, if one lay among the held atoms, or if it stood over 6 Å above the starting top. DFT calculated 26 of them and relaxed 23, with PET-MAD-S choosing the optimiser's steps. The lowest in this cell needn't be the real surface's form, nor one that it can reach.", "known_errors": "This surface's values haven't been checked against measurements. On elemental metals, r²SCAN+rVV10 overbound 14 measured adatoms by a mean 12% of their bonds (0.41 eV), and RPBE erred by 5%. Against nine measured enthalpies of reactions among main-group gases, the bare electronic energies were off by a mean 2% (0.16 eV) in r²SCAN+rVV10, 8% in RPBE, 5% in rev-vdW-DF2 and 2% in HSE06. Against four of tungsten's fluorides, which also lack spin–orbit coupling, r²SCAN+rVV10 overbound by a mean 7% (0.9 eV). Removal energies haven't been checked against measurements, and aren't etch rates. They can jump by several eV between coverages, with how well the hole heals. Of about 1,600 whose remaining atoms another calculation also reached, a fifth were over 10% lower with the rest in its lowest known form. RPBE's removal energies can be far below the others'. In one test each on Si, TiN and HfO₂, relaxing the slabs in RPBE at its own volume raised them by 1, 5 and 19% (up to 0.65 eV), which closed under a fifth of that difference. A second search, twice as hard and from another seed, ended over 0.05 eV a cell above or below the first in 3 of 78 plain overlayers, and in 33 of 76 rebuilt layers. Those 33 differed by a median 3% of the mean reaction energy (0.04 eV), and four by over 10%. On the same structures and one k-point, VASP differed from our DFT code by a mean 0.7% in both 173 reaction energies (0.01 eV) and 100 removal energies (0.03 eV). Lower structures can still have been missed. A rebuilt layer's shift of levels depends on the structure that its search ended in, which all the methods share. In 76 such layers a second search moved it by a mean 22% (0.24 eV) in r²SCAN+rVV10, and by up to 2 eV, with a change of sign. It moved 78 plain overlayers' shifts by a mean 4%, and seven of those by 0.05 to 0.5 eV.", "lowest_structure_in_r²SCAN+rVV10": "Back bonds broken in the cell: 5. Added atoms that lie beneath a neighbour, other than H on N, O or a halogen: 1. Atoms other than H, N, O, S and halogens that lie over 1.2 Å from the starting places that they best match: 1 Zr (up to 4.5 Å; 1 lifted by over 1.5 Å, and at most 2.6). Still whole: 1 of the 9 HBr. New bonds among the surface's own atoms: 3 Zr–O. These changes count from the rearranged start. Of the back bonds of the surface as it was first made it breaks fewer (4), so some may only undo that rearrangement. Formed, and still on the surface: 1 H₂O (1 bonded to an atom of the surface).", "reaction_energies_eV (negative is downhill)": [{"reaction": "HBr(g) → HBr(surface, split or whole)", "mean_from_the_starting_surface": {"r²SCAN+rVV10": -1.46, "RPBE": -0.6, "rev-vdW-DF2": -1.24, "HSE06": -1.1}, "methods_on_its_sign": "they agree", "mean_from_6_to_9_in_the_cell": {"r²SCAN+rVV10": -0.88, "RPBE": -0.05, "rev-vdW-DF2": -0.74, "HSE06": -0.49}}], "taking_off_an_atom": {"about": "The energy to take one atom of the surface into the gas, alone or with ligands from within 5 Å. PET-MAD-S ranked up to 12 unlike atoms that have enough within that reach, mostly with only their own and the nearest others, and DFT relaxed what the easiest of those left behind. That had no further search, so each value is an upper bound on its reaction's energy in this cell. A lone atom was taken from a modified site. Bonds and moves are net changes, since a like atom can drop into the hole. Only these products were tried.", "from_this_surface": [{"leaves_as": "ZrBr₄(g)", "its_unpaired_electrons_in_r²SCAN+rVV10": 0, "energy_eV": {"r²SCAN+rVV10": 3.06, "RPBE": 0.11, "rev-vdW-DF2": 2.63, "HSE06": 1.55}, "methods_on_the_sign": "they agree", "bonds_cut": {"Zr–O": 2, "Zr–Br": 1}, "its_ligands": "It had 4 of its 4 ligands already.", "atoms_tried": 5, "largest_move_of_the_rest_Å": 1.05, "with_the_rest_in_its_lowest_known_form": {"about": "Another calculation reached a lower structure of the remaining atoms, by taking ZrBr₄ off the surface with added HBr (9 in the cell), in another structure of that surface. Getting there from this one may take several hops, which weren't calculated.", "energy_eV": {"r²SCAN+rVV10": 2.41, "RPBE": -0.04, "rev-vdW-DF2": 2.13, "HSE06": 1.11}}}, {"leaves_as": "H₂O(g)", "its_unpaired_electrons_in_r²SCAN+rVV10": 0, "energy_eV": {"r²SCAN+rVV10": 1.07, "RPBE": 0.01, "rev-vdW-DF2": 0.92, "HSE06": 0.63}, "methods_on_the_sign": "too near zero to tell", "bonds_cut": {"Zr–O": 1, "O–H": 2}, "net_bonds_gained_by_the_rest": {"O–H": 1, "Zr–Br": -1}, "its_ligands": "It had 2 of its 2 ligands, but by the net change it left 1 of those behind, and took 1 from other atoms.", "atoms_tried": 12, "largest_move_of_the_rest_Å": 1.89}]}, "the_modified_layer": {"about": "All in r²SCAN+rVV10, as means over each group. For the surface's own atoms, two numbers are the values before and after the modification. Bonds are judged by distance. A back bond joins two of the starting surface's atoms, other than H and terminal groups, and counts as broken once it's 25% longer or another atom has gone into it. ICOHP (more negative for a stronger covalent bond, and not a bond energy) and the bond order ICOBI come from our DFT code's own, still provisional projection, and compare only between bonds of the same elements. Bader's charges are left out where their basins are in doubt. Löwdin's depend on the projection, and show only trends.", "added_atoms": [{"atoms": "5 Br, bonded to 1 Zr", "height_over_those_Å": 1.61, "Bader_charge_e": -0.61, "Löwdin_charge_e": -0.34, "Br–Zr": {"length_Å": 2.66, "range_Å": [2.5, 2.84], "ICOHP_eV": -3.71, "ICOBI": 0.76}}, {"atoms": "2 Br, bonded to 2 Zr", "height_over_those_Å": 2.09, "Bader_charge_e": -0.63, "Löwdin_charge_e": -0.29, "Br–Zr": {"length_Å": 2.795, "range_Å": [2.75, 2.87], "ICOHP_eV": -2.58, "ICOBI": 0.46}}, {"atoms": "1 Br, bonded to 2 Zr, with at least one of those over 0.6 Å above it", "height_over_those_Å": 0.06, "Bader_charge_e": -0.63, "Löwdin_charge_e": -0.25, "Br–Zr": {"length_Å": 2.768, "range_Å": [2.74, 2.8], "ICOHP_eV": -2.65, "ICOBI": 0.47}}, {"atoms": "1 Br, bonded to 1 H", "height_over_those_Å": -0.02, "Bader_charge_e": -0.17, "Löwdin_charge_e": -0.12, "Br–H": {"length_Å": 1.429, "ICOHP_eV": -6.84, "ICOBI": 0.91}}, {"atoms": "8 H, bonded to 1 O", "height_over_those_Å": 0.68, "Bader_charge_e": 0.62, "Löwdin_charge_e": 0.39, "H–O": {"length_Å": 0.981, "range_Å": [0.97, 1.02], "ICOHP_eV": -8.93, "ICOBI": 0.72}}, {"atoms": "1 H, bonded to 1 Br", "height_over_those_Å": 0.02, "Bader_charge_e": 0.17, "Löwdin_charge_e": 0.2, "H–Br": {"length_Å": 1.429, "ICOHP_eV": -6.84, "ICOBI": 0.91}}], "lowest_and_highest_added_atom_over_the_starting_top_Å": [-1.21, 3.41], "mean_distance_to_the_nearest_like_added_atom_Å": {"H": 2.55, "Br": 3.55}, "the_surface's_atoms": [{"atoms": "6 O, bonded to 1 H of the added atoms", "rise_Å": -0.06, "Bader_charge_e": [-1.26, -1.31], "change_of_Löwdin_charge_e": 0.0, "back_bonds_an_atom": {"before": 2.2, "kept": 2.0, "broken": 0.2, "new": {"Zr": 0.2}}, "kept_back_bonds": {"to": "Zr", "length_Å": [2.002, 2.143], "ICOHP_eV": [-6.22, -4.11], "ICOBI": [0.884, 0.518]}}, {"atoms": "1 O, bonded to 2 H of the added atoms", "rise_Å": -0.03, "Bader_charge_e": [-1.23, -1.28], "change_of_Löwdin_charge_e": 0.0, "back_bonds_an_atom": {"before": 2.0, "kept": 1.0, "broken": 1.0}, "kept_back_bonds": {"to": "Zr", "length_Å": [1.981, 2.221], "ICOHP_eV": [-6.36, -3.44], "ICOBI": [0.867, 0.421]}}, {"atoms": "3 Zr, bonded to 1 Br of the added atoms", "rise_Å": -0.11, "Bader_charge_e": [2.62, 2.66], "change_of_Löwdin_charge_e": 0.01, "back_bonds_an_atom": {"before": 6.0, "kept": 6.0}, "kept_back_bonds": {"to": "O", "length_Å": [2.136, 2.141], "ICOHP_eV": [-4.57, -4.14], "ICOBI": [0.612, 0.532]}}, {"atoms": "2 Zr, bonded to 2 Br of the added atoms", "rise_Å": 0.2, "Bader_charge_e": [2.59, 2.62], "change_of_Löwdin_charge_e": -0.04, "back_bonds_an_atom": {"before": 5.0, "kept": 5.0}, "kept_back_bonds": {"to": "O", "length_Å": [2.066, 2.129], "ICOHP_eV": [-5.27, -4.37], "ICOBI": [0.724, 0.578]}}, {"atoms": "1 lifted Zr, bonded to 4 Br of the added atoms", "rise_Å": 2.57, "Bader_charge_e": [2.61, 2.38], "change_of_Löwdin_charge_e": -0.42, "back_bonds_an_atom": {"before": 5.0, "kept": 0.0, "broken": 5.0, "new": {"O": 2.0}}}], "broken_back_bonds_in_the_cell": 5, "held_by_hydrogen_bonds_alone": {"HBr": 1}}, "levels_eV": {"about": "The edges are the highest filled and lowest empty levels on the mesh, from the vacuum over the top face. The whole slab's are often states of its untreated back, so the upper half's take only levels with a third or more of their weight above about the starting slab's middle, and can jump by 1 eV or more as a level crosses that share. They are a thin slab's, which may be surface states, and aren't the bulk's ionisation energy or electron affinity.", "edges": {"r²SCAN+rVV10": {"before": {"whole_slab": [-7.68, -3.7], "upper_half": [-8.02, -3.51]}, "after": {"whole_slab": [-7.28, -4.21], "upper_half": [-7.28, -4.17]}}, "HSE06": {"before": {"whole_slab": [-8.43, -3.37], "upper_half": [-8.76, -3.16]}, "after": {"whole_slab": [-7.76, -3.86], "upper_half": [-7.76, -3.81]}}}, "rise_of_the_vacuum_level_over_the_held_atoms'_potential": {"r²SCAN+rVV10": 0.51, "RPBE": 0.54, "rev-vdW-DF2": 0.4, "HSE06": 0.49}}, "other_structures": {"others_that_r²SCAN+rVV10_relaxed_to_within_0.01_to_0.2_eV_a_cell": 3, "some_with_other_sites_or_bonds (which needn't be the next lowest)": [{"r²SCAN+rVV10_energy_above_this_one_eV_a_cell": 0.25, "added_atoms": "9 H bonded to 1 O; 4 Br bonded to 1 Zr; 4 Br bonded to 2 Zr; 1 Br bonded to 3 Zr. Broken bonds of the surface's own: 6. New ones: 2."}, {"r²SCAN+rVV10_energy_above_this_one_eV_a_cell": 0.25, "added_atoms": "9 H bonded to 1 O; 5 Br bonded to 2 Zr; 4 Br bonded to 1 Zr. Broken bonds of the surface's own: 6. New ones: 2."}, {"r²SCAN+rVV10_energy_above_this_one_eV_a_cell": 2.15, "added_atoms": "6 H bonded to 1 O; 4 Br bonded to 2 Zr; 3 Br bonded to 1 H; 3 H bonded to 1 Br; 1 Br bonded to 1 Zr; 1 Br held by hydrogen bonds alone. Broken bonds of the surface's own: 0."}]}, "structure": {"about": "Relaxed in r²SCAN+rVV10, in Cartesian Å, and without its 56 deepest atoms.", "cell": [[10.255, 0.0, 0.0], [0.0, 10.464, 0.0], [0.0, 0.0, 29.0]], "added": ["Br 7.12 3.45 15.48", "H 1.16 3.99 14.86", "Br 2.59 3.89 14.84", "Br 5.65 6.97 14.75", "Br 9.67 5.85 14.08", "Br 5.07 0.90 13.76", "Br 10.10 1.50 13.46", "Br 2.94 8.82 13.09", "Br 8.29 8.91 13.04", "H 2.66 1.80 12.99", "H 2.55 6.22 12.97", "H 7.08 1.09 12.80", "H 8.67 3.10 12.77", "H 5.88 9.60 12.49", "H 0.92 9.79 12.37", "Br 5.06 4.20 12.26", "H 1.63 5.36 11.95", "H 4.88 6.07 10.87"], "others": ["Zr 7.14 5.23 13.72", "O 8.08 3.75 12.30", "O 2.25 6.16 12.05", "O 2.69 1.66 12.03", "O 7.48 1.20 11.91", "O 7.50 6.22 11.90", "O 5.66 9.40 11.56", "O 0.62 4.31 11.54", "O 0.66 9.60 11.46", "Zr 4.01 0.25 11.21", "Zr 9.15 0.24 11.14", "Zr 9.18 5.32 11.07", "Zr 6.94 7.91 10.80", "Zr 1.82 7.90 10.74", "Zr 6.86 2.77 10.68", "Zr 1.63 2.87 10.64", "O 0.05 6.89 10.46", "O 5.19 6.87 10.40", "O 5.21 1.60 10.37", "O 0.05 1.63 10.26", "O 3.31 9.19 9.91", "O 8.41 9.20 9.88", "O 8.38 3.96 9.72", "O 3.14 3.84 9.66", "O 2.83 1.22 9.49", "O 7.93 1.32 9.43", "O 8.00 6.53 9.40", "O 2.72 6.64 9.32", "O 6.05 8.76 9.00", "O 5.97 3.64 9.00", "O 0.90 8.82 8.99", "O 0.77 3.65 8.85", "Zr 4.31 2.43 8.52", "Zr 4.37 7.60 8.52", "Zr 9.55 7.64 8.49", "Zr 9.49 2.38 8.41", "Zr 2.13 10.21 8.17", "Zr 7.19 10.20 8.16", "Zr 2.16 5.00 8.13", "Zr 7.24 5.01 8.08"]}, "run_times": ["r²SCAN+rVV10 relaxation of the starting surface in our DFT code, with other functionals' single points, 2 runs (96 atoms): 742 to 1,550 s each on 16 vCPUs (Intel Xeon).", "r²SCAN+rVV10 relaxations of a gas in our DFT code, with other functionals' single points, 3 runs (2 to 5 atoms): 222 to 800 s each on 8 vCPUs (AMD EPYC, Intel Xeon).", "relaxations with the treatment undone, on the learned potential PET-MAD-S (1.6): 32 s on 16 vCPUs (AMD EPYC 9755).", "HSE06 single points in our DFT code, from r²SCAN+rVV10's states (96 atoms): 938 s on 32 vCPUs (Intel Xeon).", "basin hopping on the learned potentials PET-MAD-XS and PET-MAD-S (1.6), 5 runs (114 atoms): 2,512 to 3,605 s each on 16 vCPUs (AMD EPYC).", "random changes to structures, with no calculation: 7 s on 4 vCPUs (AMD EPYC).", "relaxations with a learned potential, and not DFT, 6 runs (114 atoms): 2 to 32 s each on one shared H100.", "r²SCAN+rVV10 relaxations of a coverage's candidates in our DFT code, with other functionals' single points, 2 runs (114 atoms): 1,380 to 3,440 s each on 16 vCPUs (AMD EPYC, Intel Xeon 6975P-C).", "r²SCAN+rVV10 relaxations of the surfaces that products leave behind, in our DFT code, with other functionals' single points (111 atoms): 2,279 s on 16 vCPUs (Intel Xeon 6975P-C).", "HSE06 single points in our DFT code, from r²SCAN+rVV10's states (114 atoms): 109 s on one H100."]}